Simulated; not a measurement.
{"property": "binding of a point defect to a dislocation", "host": "SiC", "host_structure": "zinc-blende", "dislocation": "30° Shockley partial", "burgers_vector": "1/6⟨112⟩, 1.78 Å long", "line": "⟨110⟩", "glide_plane": "{111}", "core": "Si core", "form": "glide set, with its core atoms paired along the line", "defect": "interstitial N", "series": ["Interstitials at the 30° Shockley partial (Si core) in 3C-SiC, by defect", "Interstitial N at the dislocations of 3C-SiC, by dislocation"], "definition": "The defect's energy in the perfect crystal less that at its best place found at the core, each over the same cell without it, so that a positive value means attraction. The defect is defined by the atoms added and removed, and may take any shape. The main value has the Fermi level at the middle of each method's own gap, and on each side the charge that HSE06 makes stable there, among those found. The cores' own bands keep their filling.", "cell": "A periodic cell of 576 atoms, 12.3 Å long along the line, has two straight dislocations of opposite sign, joined by a ribbon of intrinsic stacking fault. Each lies 15 Å from the nearest other, and the cell was strained to cancel its mean stress, except along the line. The two cores are chemically unlike. One dislocation takes the defect.", "method": "Plane-wave PAW DFT in our DFT code, at 0 K, with no vibrations or spin–orbit coupling. Every run has a cutoff of 330 eV (the middle of its fade, and below the program's default for many elements) and Gaussian smearing of 0.01 eV. r²SCAN relaxed the structures, at its own lattice. The values in HSE06 and a dielectric-dependent r²SCAN hybrid (15.3% exact exchange, which is 1/ε∞ in r²SCAN) are single points on those. Each supercell's energy follows our DFT code's search for lower electronic states, magnetic ones included. The reference is a perfect supercell of 576 atoms with the same length along the line. Forces are under 0.02 eV/Å, at the k-point (¼, ¼, ¼). Charged cells have Kumagai and Oba's correction, with r²SCAN's static permittivity (a mean of 9.8), and the two cells are aligned by the potential at the atoms farthest from the cores. A charge counts only where our own test finds its carriers bound to the defect, and not spread through the cell or along a core. A carrier that only a hybrid's own relaxation would trap is missed.", "search": "At the core the learned potential PET-MAD made 96 relaxations, from unlike hollows and other places and from random leaps. At each charge of the main search another learned potential relaxed 76 starts. In 256 more in all, the interstitial had changed places with a near atom. DFT relaxed 32 structures: the lowest of those, and at other charges its own lowest and some with a bond opened. The perfect crystal was searched likewise, with 15 in DFT.", "known_errors": "This kind of calculation missed its small check against measurements. In Si, r²SCAN binds neutral O 44% and neutral B 90% more strongly than measured, and neutral Au 53% more weakly, though measurements average over sites. A weaker check of sites, mostly against images of nitride alloys, passed with 9 of 10: in eight cases in GaN, AlN and diamond (four from one experiment) r²SCAN puts the solute on the observed side of the core, as its size alone would, and in GaN it picks the dislocation that gathers more Al, but not the one that gathers more Mg. Binding energies in other hosts, and the charge levels, are unchecked. In 15 repeats, a cell with 1.8 times the atoms changed r²SCAN's binding by 0.025 eV (3%) on average, and by up to 0.08 eV (20%) for a charged dopant in GaAs. In 5, a longer line changed it by 0.016 eV (1%) on average. In 29 random cases, two searches from different seeds, one twice as wide and neither with exchanges of atoms, gave main values within 0.05 eV in 25. For a vacancy and an interstitial in SiC they differed by 0.6 and 0.7 eV (19 and 66%). In 6 cases the energy at some charge differed by over 0.1 eV, so the other charges and the levels are less sure. On 67 bindings in 14 semiconductors, r²SCAN in VASP differed by 0.024 eV (2%) on average, and at most by 0.18 eV (43%), for Cu in InP. That leaves out five in which VASP ended in another spin state, and those in which it gave no value. In 58 tests of r²SCAN, PBEsol and RPBE on small cells, these settings gave forces within 0.5% of those at 600 eV with the default cores.", "charge": {"at_the_core": 1, "in_the_perfect_crystal": 1}, "binding_energy_eV": {"r²SCAN": 2.93, "HSE06": 2.98, "dielectric-dependent r²SCAN hybrid": 3.02}, "agreement": "All find attraction. They span 0.09 eV, or 3% of their mean size.", "by_charge": {"+3": {"r²SCAN at the core": "4 Si at 1.76–1.97 Å, 0.0 μB, but not stable while the clean core is neutral, so the core itself may hold these carriers", "r²SCAN in the perfect crystal": "4 Si at 1.87–1.92 Å, 0.0 μB"}, "+2": {"r²SCAN at the core": "4 Si at 1.82–1.97 Å, 1.0 μB, but not stable while the clean core is neutral, so the core itself may hold these carriers", "r²SCAN in the perfect crystal": "4 Si at 1.88–1.92 Å, 1.0 μB"}, "+1": {"r²SCAN at the core": "1 C + 2 Si at 1.45–1.68 Å, 0.0 μB", "r²SCAN in the perfect crystal": "1 C + 2 Si at 1.32–1.76 Å, 0.0 μB", "binding_eV": {"r²SCAN": 2.93, "HSE06": 2.98}}, "0": {"r²SCAN at the core": "1 C + 2 Si at 1.50–1.73 Å, 1.0 μB", "r²SCAN in the perfect crystal": "1 C + 2 Si at 1.39–1.70 Å, 1.0 μB", "binding_eV": {"r²SCAN": 2.13, "HSE06": 2.12}}, "−1": {"r²SCAN at the core": "1 C + 1 Si at 1.44–1.69 Å, 0.0 μB", "r²SCAN in the perfect crystal": "1 C + 2 Si at 1.42–1.77 Å, 0.0 μB, and metastable, as freeing carriers to a band gains 0.08 eV"}, "−3": {"r²SCAN at the core": "leaves electrons in a band", "r²SCAN in the perfect crystal": "not calculated"}}, "charge_levels": {"about": "Transitions between the charges that count, in eV above the perfect crystal's valence edge, so with no shallow, hydrogen-like ones. HSE06 has only the charges that r²SCAN makes stable, or nearly so, in or near its gap, at the core or in the crystal. The core's are given only within the window in which the clean core stays neutral, as judged by the clean array's bands and by opening a bond to trap two carriers.", "r²SCAN": {"crystal's_gap": 1.72, "in_the_perfect_crystal": {"+3/+2": 0.5, "+2/+1": 0.58, "+1/0": 0.74}, "window": [0.49, 1.72], "at_the_core": {"+1/−1": 1.49}, "binding_eV_with_the_Fermi_level_at_the_window's_ends": [2.83, 2.41]}, "HSE06": {"crystal's_gap": 2.23, "in_the_perfect_crystal": {"+3/+2": 0.84, "+2/+1": 0.9, "+1/0": 1.12, "0/−1": 2.2}, "window": [0.77, 2.23], "at_the_core": {"+1/−1": 1.88}, "binding_eV_with_the_Fermi_level_at_the_window's_ends": [2.77, 2.54]}}, "by_place": {"about": "r²SCAN's binding at each unlike place that it relaxed, with the charge −1 there and in the perfect crystal. It leaves out 2 where the defect didn't hold that charge or the other dislocation changed, which may be lower.", "columns": ["x from the core's middle (Å)", "y", "the clean site's volume (% over the crystal's)", "nearest atoms", "binding (eV)"], "rows": [[-0.1, -2.1, 4.3, "1 C + 1 Si at 1.44–1.69 Å", 2.5], [-0.8, -2.7, 4.3, "3 Si at 1.68–1.90 Å", 2.27], [-0.1, -2.3, 4.8, "1 C + 1 Si at 1.43–1.68 Å", 2.21], [-0.4, 0.1, 4.8, "1 C + 2 Si at 1.49–1.73 Å", 1.95], [-0.3, 0.0, 5.2, "1 C + 2 Si at 1.51–1.80 Å", 1.72], [1.4, -0.1, 3.7, "1 C + 2 Si at 1.42–1.69 Å", 1.67]]}, "structures_in_r²SCAN": {"about": "Of the main states. Atoms are given in Å from the guest, with z along the line, and at the core y normal to {111}. The crystal's nearest neighbours are 1.89 Å apart. An interstitial's clean site is the six nearest atoms of the clean cell. A Löwdin charge depends on its basis, and suits only a comparison of the two places.", "clean_core": {"period_ang": 6.16, "in_6.16_ang_of_line": {"rings_of_3_4_5_or_7_atoms": {"5": 3}, "atoms_without_their_four_usual_neighbours": {"Si bonded to 3 C and 1 Si": 2}}, "shortest_and_longest_bonds_ang": {"Si–C": [1.84, 2.0], "Si–Si": [2.37, 2.37]}, "least_and_greatest_bond_angle_deg": [91, 124]}, "at_the_core": {"ang_from_the_core's_middle": 1.3, "side": "level with its middle", "clean_site's_Voronoi_volume_percent_over_the_crystal's": 2.5, "electron's_potential_energy_at_the_clean_site_over_the_far_atoms'_eV": -0.0, "nearest_atoms": "1 C + 2 Si at 1.45–1.68 Å", "host_atoms_that_moved_over_0.3_bonds": 1, "Lowdin_charge_e": -0.73, "moment_added_to_the_cell_muB": 0.0, "charge_correction_eV": 0.09, "atoms": ["N 0.00 0.00 0.00", "C 0.10 -0.27 1.42", "Si 1.47 0.68 0.38", "Si -1.17 0.61 -1.05", "Si 0.09 -2.14 1.24", "C -0.22 -0.12 -2.47", "Si -1.18 0.48 2.48", "Si -0.01 -1.97 -2.01", "C 0.97 -2.62 -0.35", "C 1.41 2.48 0.46", "C -1.24 2.44 -0.97", "C -2.83 -0.15 -0.73", "C 3.02 -0.17 0.12", "Si 0.52 3.07 -1.08", "C -1.75 -2.66 1.05"]}, "in_the_perfect_crystal": {"nearest_atoms": "1 C + 2 Si at 1.32–1.76 Å", "host_atoms_that_moved_over_0.3_bonds": 1, "Lowdin_charge_e": -0.62, "moment_added_to_the_cell_muB": 0.0, "guest's_Hirshfeld_moment_muB": 0.11, "charge_correction_eV": 0.1, "atoms": ["N 0.00 0.00 0.00", "C 1.08 -0.76 0.00", "Si -0.48 0.38 1.65", "Si -0.52 0.32 -1.65", "Si 0.67 -2.55 -0.05", "Si 2.63 0.21 0.05", "C -0.36 2.16 -1.56", "C -2.16 -0.38 1.56", "C -0.36 2.21 1.59", "C -2.20 -0.40 -1.59", "Si -1.23 2.78 0.01", "Si -3.04 0.24 -0.01", "C 0.55 -0.41 -3.02", "C 0.57 -0.39 3.02", "C -1.17 -2.91 -0.02", "C 2.35 2.07 0.02"]}}, "run_times": ["r²SCAN relaxation of the host alone in the dipole's cell, with a search for lower electronic states, in our DFT code (576 atoms): 290 s on 16 vCPUs (AMD EPYC).", "a search of a defect's sites and shapes, with the learned potential PET-MAD, 2 runs (576 atoms): 389 to 456 s each on 16 vCPUs (Intel Xeon).", "r²SCAN relaxation of the defect in the dipole's cell, with a search for lower electronic states, in our DFT code, 32 runs (577 atoms): 19 to 86 s each on one H100.", "relaxations with a learned potential, and not DFT, 21 runs (577 atoms): 9 to 30 s each on one shared H100.", "r²SCAN relaxation of the host after the guest has left, in the dipole's cell, with a search for lower electronic states, in our DFT code, 7 runs (576 atoms): 19 to 29 s each on one H100.", "HSE06 single point of the defect in the dipole's cell, with a search for lower electronic states, in our DFT code, 5 runs (577 atoms): 30 s each on one H100.", "HSE06 single point of the host alone in the dipole's cell, with a search for lower electronic states, in our DFT code (576 atoms): 27 s on one H200.", "r²SCAN relaxation of carriers that the clean core traps, in the dipole's cell, with a search for lower electronic states, in our DFT code, 2 runs (576 atoms): 298 to 303 s each on 16 vCPUs (AMD EPYC).", "HSE06 single point of carriers that the clean core traps, in the dipole's cell, with a search for lower electronic states, in our DFT code (576 atoms): 28 s on one H200.", "dielectric-dependent r²SCAN hybrid single point of the defect in the dipole's cell, with a search for lower electronic states, in our DFT code (577 atoms): 40 s on one H100.", "dielectric-dependent r²SCAN hybrid single point of the host alone in the dipole's cell, with a search for lower electronic states, in our DFT code (576 atoms): 38 s on one H200.", "r²SCAN relaxation of the host alone in the perfect supercell, with a search for lower electronic states, in our DFT code (576 atoms): 245 s on 16 vCPUs (AMD EPYC).", "r²SCAN relaxation of the defect in the perfect supercell, with a search for lower electronic states, in our DFT code, 15 runs (577 atoms): 19 to 108 s each on one H100.", "HSE06 single point of the defect in the perfect supercell, with a search for lower electronic states, in our DFT code, 5 runs (577 atoms): 30 to 57 s each on one H100.", "HSE06 single point of the host alone in the perfect supercell, with a search for lower electronic states, in our DFT code (576 atoms): 29 s on one H200.", "dielectric-dependent r²SCAN hybrid single point of the defect in the perfect supercell, with a search for lower electronic states, in our DFT code (577 atoms): 72 s on one H100.", "dielectric-dependent r²SCAN hybrid single point of the host alone in the perfect supercell, with a search for lower electronic states, in our DFT code (576 atoms): 36 s on one H200."]}